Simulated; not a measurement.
{"formula": "VW4Si10", "space_group": "I4/mmm", "property": "relaxed structure and formation energy", "method": {"name": "r²SCAN", "program": "our DFT code", "known_error": "On alloys and other crystals with few anions or none in our tests, it missed measured formation enthalpies by 0.05 eV per atom and volumes by 1.5% on average. Its competing phases and elements may have used any of our builds. Put on one zero, their energies agreed within 0.13 meV per atom in nine of ten, but about one magnetic run in fifty ended in another state."}, "notes": ["A learned potential took the relaxation's first steps, and DFT finished it. No distortion of lower symmetry was looked for, except any that an order of spins or orbitals brings, so the crystal may be unstable against one.", "The values with spin–orbit coupling rest on a further run, with no atom moved. All the others leave it out. In our tests on six compounds, our DFT code and VASP differed by 0.01 eV per atom on average in the coupling's effect on the formation energy.", "The hull is built from a list of measured and predicted phases of these elements, in the same method. Most of those were relaxed by a learned potential and then loosely by DFT, which in a few left the potential's cell as it was.", "In our tests the cohesive energies of 22 transition metals missed by 0.4 eV per atom on average, and a compound carries its elements' errors in proportion.", "The states at the Fermi level are averaged over about 0.1 eV.", "A label such as W1 counts that element's sites, in the structure's order.", "The formation energy is relative to bcc V, bcc W and diamond Si.", "Our list of phases has no other structure of this formula, so none was compared."], "structure": {"cell": {"a": 3.193, "c": 38.979}, "sites": [["V", "2a", 0, 0, 0], ["W", "4e", 0, 0, 0.1998], ["W", "4e", 0, 0, 0.4004], ["Si", "4e", 0, 0, 0.0651], ["Si", "4e", 0, 0, 0.1323], ["Si", "4e", 0, 0, 0.267], ["Si", "4e", 0, 0, 0.3336], ["Si", "4e", 0, 0, 0.4684]], "relaxed_in": "r²SCAN", "before_relaxation": {"source": "a guess, made by putting other elements into another crystal's structure, and relaxing or resizing it with learned potentials", "space_group": "I4/mmm", "cell": {"a": 3.199, "c": 38.939}, "sites": [["V", "2a", 0, 0, 0], ["W", "4e", 0, 0, 0.1999], ["W", "4e", 0, 0, 0.4002], ["Si", "4e", 0, 0, 0.0653], ["Si", "4e", 0, 0, 0.1323], ["Si", "4e", 0, 0, 0.2671], ["Si", "4e", 0, 0, 0.3334], ["Si", "4e", 0, 0, 0.4684]]}}, "values": {"formation_energy_eV_per_atom": -0.333, "energy_above_hull_meV_per_atom": 10, "cohesive_energy_eV_per_atom": 5.88, "band_gap_eV": 0.0, "states_at_fermi_level_per_eV_per_atom": 0.18, "unenhanced_sommerfeld_coefficient_mJ_per_K2_per_mol_of_atoms": 0.43, "density_g_per_cm3": 8.92, "volume_Å3_per_atom": 13.25, "magnetic_order": "none", "formation_energy_with_spin_orbit_eV_per_atom": -0.314, "band_gap_with_spin_orbit_eV": 0.0, "states_at_fermi_level_with_spin_orbit_per_eV_per_atom": 0.18, "dimensions_of_bonding": 3, "is_polar": false, "nearest_neighbours_Å": {"Si–Si": 2.47, "V–Si": 2.54, "W–Si": 2.59}, "neighbours": {"V": "10 Si (2 at 2.54 and 8 at 2.57 Å) and 4 V at 3.19 Å", "W1 and W2": "10 Si at 2.59 to 2.65 Å and 4 W at 3.19 Å", "Si1": "1 V at 2.54 Å, 5 Si (4 at 2.61 and 1 at 2.62 Å) and 4 W at 2.63 Å", "Si2, Si3 and Si4": "5 W at 2.59 to 2.63 Å and 5 Si at 2.60 to 2.62 Å", "Si5": "5 Si (1 at 2.47 and 4 at 2.61 Å), 4 V at 2.57 Å and 1 W at 2.65 Å"}, "lowest_mixture_of_other_formulas": [{"formula": "WSi2", "space_group": "I4/mmm", "share_of_atoms": 0.8, "formation_energy_eV_per_atom": -0.312, "structure_is_from": "the Materials Project"}, {"formula": "VSi2", "space_group": "P6_222", "share_of_atoms": 0.2, "formation_energy_eV_per_atom": -0.464, "structure_is_from": "the Materials Project"}], "energy_above_that_mixture_meV_per_atom": 10}, "notes_on_the_results": {"notes": ["The relaxed crystal is itself among the listed phases, one built by analogy with a form of TaW₄Si₁₀.", "No lower state came from starting with parallel or opposed spins."]}, "run_times": {"relaxation_and_ground_state": ["The learned potential PET-OMat, first guess at the structure, which DFT may not use (15 atoms): 9 s on 4 vCPUs (AMD EPYC).", "Our DFT code, r²SCAN single point, 8 runs (15 atoms): from 8 s (288 k-points, light settings) to 20 s (225 k-points, spin-polarised, light settings) on 4 vCPUs, summing to 1.8 min.", "Our DFT code, r²SCAN single point, 3 runs (30 atoms, spin-polarised, light settings): from 13 s (144 k-points) to 33 s (196 k-points) on 16 vCPUs (AMD EPYC), summing to 74 s.", "Our DFT code, r²SCAN relaxation (15 atoms, 225 k-points, 5 steps): 9 s on 16 vCPUs (AMD EPYC).", "Our DFT code, r²SCAN single point with band energies (15 atoms, 225 k-points, bands at 126 k-points): 9 s on 16 vCPUs (AMD EPYC).", "Our DFT code, r²SCAN single point with density of states (15 atoms, 81 k-points, 648-point k-mesh for the density of states): 13 s on 4 vCPUs (AMD EPYC).", "Our DFT code, r²SCAN+SOC single point with density of states (15 atoms, 81 k-points, 648-point k-mesh for the density of states): 19 s on 16 vCPUs (AMD EPYC).", "Together these used 38 vCPU-minutes."]}}